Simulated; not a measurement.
{"formula": "Sr2ZrF8", "space_group": "I-42m", "property": "band gap under pressure", "method": {"name": "r²SCAN, from cells of slightly less and more volume with the shape and atoms relaxed, at 0 K", "program": "dft", "known_error": "In our tests of r²SCAN on nine mostly stiff crystals without moments, the gap's dE/d ln V was on average 1.0 eV from the measured one and its dE/dP 7 meV per GPa, though a soft crystal's error per GPa can be many times that."}, "notes": ["The remaining notes are on the crystal's structure and ground state.", "The gap of a halide in r²SCAN is typically 25 to 35% too narrow, by our tests."], "caution": "Some of these results are doubtful; see the notes after them.", "values": {"gap_slope_with_pressure_meV_per_GPa": 40.5, "gap_slope_with_log_volume_eV": -3.14, "least_direct_gap_slope_with_log_volume_eV": -3.78, "hydrostatic_bulk_modulus_GPa": 77.6}, "structure": {"cell": {"a": 5.42, "c": 11.668}, "sites": [["Sr", "4e", 0, 0, 0.3318], ["Zr", "2a", 0, 0, 0], ["F", "8i", 0.1708, 0.1708, 0.1572], ["F", "8i", 0.2473, 0.2473, 0.4493]], "relaxed_in": "r²SCAN", "starting_structure": "a calculated one, made by putting other elements into a structure from the Materials Project or the Crystallography Open Database and relaxing it with the learned potential PET-OMat"}, "ground_state": {"method": "r²SCAN", "program": "dft", "energy_above_hull_meV_per_atom": 62, "band_gap_eV": 7.25, "magnetic_order": "none"}, "notes_on_the_results": {"notes": ["With 2% less and more volume (steps of 0.02 in ln V), and the shape and atoms relaxed, the pressure changes by +1.62 and −1.48 GPa, which is a bulk modulus of 77.6 GPa. Each 1% of volume changes a by 0.41% and c by 0.18%.", "The r²SCAN gap changes by +63 meV when squeezed and by −63 meV when stretched, so dE/d ln V is −3.14 eV and dE/dP is 40.5 meV per GPa.", "The least direct gap changes by +76 meV when squeezed and by −75 meV when stretched, so its dE/d ln V is −3.78 eV and its dE/dP is 48.8 meV per GPa.", "Its elastic constants didn't settle whether the structure is mechanically stable, and these results are for it with its symmetry kept."]}, "run_times": {"this_property": ["r²SCAN relaxation in a fixed cell, 5 runs (11 atoms, 245 k-points): from 6 s (1 step) to 13 s (5 steps) on 16 vCPUs (AMD EPYC), summing to 45 s.", "r²SCAN single point with band energies, 3 runs (11 atoms, 75 k-points, bands at 43 k-points): 14 s each on 4 vCPUs (AMD EPYC), summing to 42 s.", "Together these used 15 vCPU-minutes."]}}